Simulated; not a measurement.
{"formula": "LaCo2As2", "space_group": "I4/mmm", "property": "Bader charges", "method": {"name": "r²SCAN, with Bader's analysis of the density", "program": "our DFT code", "known_error": "In our tests on over 100 crystals, our DFT code's and VASP's mean charges of an element differed by 0.01 e in the median, and by about 0.3 e at most, in perchlorates, where our DFT code's match a calculation with all the electrons."}, "notes": ["A Bader charge is not an oxidation state: in a salt it's usually smaller, and in an alloy it also counts how the atoms share the space.", "Our own script averages the atoms' charges, and gives any maximum of the density on a bond between two like atoms of a non-metal or metalloid to those atoms.", "Electrons between the atoms, as in an electride, count as an atom's unless the density has a maximum there.", "The remaining notes are on the crystal's structure and ground state.", "r²SCAN puts the magnetic metals Cr, Fe and Co too low in energy beside many of their compounds, so one that has been made can seem unstable, most of all where that element is among its competing phases.", "r²SCAN can give a metal moments that are too large, or that the real one lacks, and can choose the wrong order."], "caution": "The crystal's structure or ground state is in some doubt; see the notes after the results.", "structure": {"cell": {"a": 4.075, "c": 10.39}, "sites": [["La", "2a", 0, 0, 0], ["Co", "4d", 0, 0.5, 0.25], ["As", "4e", 0, 0, 0.359]], "relaxed_in": "r²SCAN", "starting_structure": "a calculated one from the Materials Project"}, "values": {"mean_charges_e": {"La": 1.53, "Co": 0.01, "As": -0.77}, "mean_basin_volumes_Å3": {"La": 21.1, "Co": 12.7, "As": 19.9}}, "ground_state": {"method": "r²SCAN", "program": "our DFT code", "energy_above_hull_meV_per_atom": 59, "magnetic_order": "ferromagnetic"}, "notes_on_the_results": {"notes": ["The remaining notes are on the crystal's structure and ground state.", "Learned potentials relaxed some other structures of this formula and put them higher, and DFT didn't calculate them, so one may still be lower."]}, "run_times": {"this_property": ["Our DFT code, r²SCAN single point with Bader charges (5 atoms, 972 k-points, spin-polarised): 36 s on 4 vCPUs (AMD EPYC)."]}}